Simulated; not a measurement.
{"formula": "Zn4B6O12Te", "space_group": "I-43m", "property": "second-order optical susceptibility", "method": {"name": "r²SCAN perturbation theory to third order, for the electrons at low frequency with the ions held", "program": "The DFT code, with our own scripts for the figures over directions", "known_error": "In our tests on 17 crystals with gaps over 1.5 eV in r²SCAN, a main entry was typically 15% from the one measured with infrared light and at worst 3 times it, in NaNO₂, and small entries were far rougher."}, "notes": ["The response has local fields but no excitons, and keeps r²SCAN's own gap, which is about 5.1 eV on its k-mesh, though a mesh can miss the band edges.", "d is half of χ⁽²⁾, in Voigt's notation with x, y and z along a, b and c. Symmetry, and Kleinman's at low frequency, gives the entries that aren't listed, and all change sign in the inverted crystal.", "A powder's d is Kurtz and Perry's root mean square over orientations, which ignores phase matching. The largest d is a size, without its sign.", "Miller's ratio is the powder's d over the cube of the mean linear susceptibility.", "A direction in square brackets is a lattice vector's.", "r²SCAN can make the gap of an oxide of Zn far too narrow and the electrons' response too large, as in our tests it made ZnO's d₃₃ three times what Zu et al. (arXiv:2304.14532) measured.", "The values leave out spin–orbit coupling.", "The remaining notes are on the crystal's structure and ground state.", "The gap in r²SCAN is typically 20 to 30% too narrow, by our tests.", "With spin–orbit coupling a gap in r²SCAN is usually too narrow, so it needn't be nearer the real one than the gap without."], "structure": {"cell": {"a": 7.751}, "sites": [["Zn", "8c", 0.1872, 0.1872, 0.1872], ["B", "12d", 0.25, 0.5, 0], ["O", "24g", 0.145, 0.145, 0.4334], ["Te", "2a", 0, 0, 0]], "relaxed_in": "r²SCAN", "starting_structure": "a guess, made by putting other elements into another crystal's structure, and relaxing or resizing it with learned potentials"}, "values": {"powder_d_pm_per_V": 0.77, "largest_d_with_pump_and_harmonic_polarised_alike_pm_per_V": 1.06, "light_polarised_for_that_d": "along [111]", "d_pm_per_V": {"d14": 0.91}, "refractive_index": 1.872, "miller_ratio_pm_per_V": 0.049}, "ground_state": {"method": "r²SCAN", "program": "dft", "energy_above_hull_meV_per_atom": 1, "magnetic_order": "none"}, "run_times": {"this_property": ["r²SCAN DFPT Raman tensors and χ⁽²⁾ with their ground state (23 atoms, 3×3×3 k-mesh, further k-points of its own for the field's response): 42 s on 16 vCPUs (Intel Xeon)."]}}